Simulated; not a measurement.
{"formula": "Ta2Ni3Ge", "space_group": "P6_3/mmc", "property": "relaxed structure and formation energy", "method": {"name": "r²SCAN", "program": "dft", "known_error": "On magnetic metals in our tests, it missed measured formation enthalpies by 0.08 eV per atom and volumes by 2% on average. Its competing phases and elements may have used any of our builds. Put on one zero, their energies agreed within 0.13 meV per atom in nine of ten, but about one magnetic run in fifty ended in another state."}, "notes": ["A learned potential took the relaxation's first steps, and DFT finished it. No distortion of lower symmetry was looked for, except any that an order of spins or orbitals brings, so the crystal may be unstable against one.", "The values with spin–orbit coupling rest on a further run, with no atom moved and the spins started along c. All the others leave it out.", "The hull is built from a list of measured and predicted phases of these elements, in the same method. Most of those were relaxed by a learned potential and then loosely by DFT, which in a few left the potential's cell as it was.", "In our tests the cohesive energies of 22 transition metals missed by 0.4 eV per atom on average, and a compound carries its elements' errors in proportion.", "The states at the Fermi level are averaged over about 0.1 eV.", "The formation energy is relative to bcc Ta, ferromagnetic fcc Ni and diamond Ge.", "Our list of phases has no other structure of this formula, so none was compared.", "The relaxed crystal is itself among the listed phases, one from the Materials Project.", "r²SCAN can give a metal moments that are too large, or that the real one lacks, and can choose the wrong order."], "structure": {"cell": {"a": 4.871, "c": 7.709}, "sites": [["Ta", "4f", "1/3", "2/3", 0.0633], ["Ni", "6h", 0.8294, 0.6588, 0.25], ["Ge", "2a", 0, 0, 0]], "relaxed_in": "r²SCAN", "before_relaxation": {"source": "a calculated one from the Materials Project", "space_group": "P6_3/mmc", "cell": {"a": 4.893, "c": 7.743}, "sites": [["Ta", "4f", "1/3", "2/3", 0.0584], ["Ni", "6h", 0.8286, 0.6572, 0.25], ["Ge", "2a", 0, 0, 0]]}}, "values": {"formation_energy_eV_per_atom": -0.365, "energy_above_hull_meV_per_atom": 27, "cohesive_energy_eV_per_atom": 5.99, "band_gap_eV": 0.0, "states_at_fermi_level_per_eV_per_atom": 0.51, "unenhanced_sommerfeld_coefficient_mJ_per_K2_per_mol_of_atoms": 1.21, "density_g_per_cm3": 12.8, "volume_Å3_per_atom": 13.2, "magnetic_order": "ferromagnetic", "kind_of_order_is_decided_in_this_method": true, "net_moment_μB_per_formula_unit": 3.0, "formation_energy_with_spin_orbit_eV_per_atom": -0.366, "band_gap_with_spin_orbit_eV": 0.0, "states_at_fermi_level_with_spin_orbit_per_eV_per_atom": 0.54, "dimensions_of_bonding": 3, "is_polar": false, "nearest_neighbours_Å": {"Ni–Ni": 2.38, "Ni–Ge": 2.41, "Ta–Ni": 2.78}, "neighbours": {"Ta": "9 Ni (3 at 2.78 and 6 at 2.83 Å), 3 Ge at 2.85 Å and 4 Ta (1 at 2.88 and 3 at 2.98 Å)", "Ni": "4 Ni (2 at 2.38 and 2 at 2.49 Å), 2 Ge at 2.41 Å and 6 Ta (2 at 2.78 and 4 at 2.83 Å) [icosahedron]", "Ge": "6 Ni at 2.41 Å and 6 Ta at 2.85 Å [icosahedron]"}, "shortest_distances_of_other_pairs_Å": {"Ge–Ge": 3.85}, "lowest_mixture_of_other_formulas": [{"formula": "TaNi3", "space_group": "I4/mmm", "share_of_atoms": 0.444, "formation_energy_eV_per_atom": -0.341, "structure_is_from": "the Materials Project"}, {"formula": "TaNiGe", "space_group": "Pnma", "share_of_atoms": 0.444, "formation_energy_eV_per_atom": -0.451, "structure_is_from": "the Materials Project"}, {"formula": "Ta4NiGe", "space_group": "I422", "share_of_atoms": 0.111, "formation_energy_eV_per_atom": -0.369, "structure_is_by_analogy": true}], "energy_above_that_mixture_meV_per_atom": 27}, "run_times": {"relaxation_and_ground_state": ["The learned potential PET-OMat, first guess at the structure, which DFT may not use (12 atoms): 9 s on 4 vCPUs (Intel Xeon).", "r²SCAN single point, 7 runs (12 atoms): from 13 s (75 k-points, spin-polarised) to 49 s (320 k-points, spin-polarised, light settings) on 4 vCPUs, summing to 2.8 min.", "r²SCAN single point, 11 runs (spin-polarised): from 11 s (12 atoms, 320 k-points, light settings) to 53 s (24 atoms, 400 k-points) on 16 vCPUs, summing to 4.8 min.", "r²SCAN relaxation, 3 runs (spin-polarised): from 11 s (12 atoms, 320 k-points, 6 steps) to 60 s (24 atoms, 192 k-points, 6 steps) on 16 vCPUs (AMD EPYC), summing to 1.9 min.", "r²SCAN single point with band energies (12 atoms, 800 k-points, bands at 138 k-points, spin-polarised): 25 s on 16 vCPUs (Intel Xeon).", "r²SCAN single point with density of states (12 atoms, 144 k-points, 1,152-point k-mesh for the density of states, spin-polarised): 13 s on 16 vCPUs (AMD EPYC).", "r²SCAN+SOC single point with density of states (12 atoms, 144 k-points, 1,152-point k-mesh for the density of states): 47 s on 16 vCPUs (AMD EPYC).", "Together these used 2.3 vCPU-hours."]}}